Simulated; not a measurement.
{"formula": "Ba6Bi2ON", "space_group": "Fm-3m", "property": "optical response and colour of a metal", "method": {"name": "r²SCAN+rVV10", "program": "dft", "known_error": "In our tests on 21 metals, its reflectance near 633 nm missed the measured one by 4 percentage points in the median, but by 19 to 28 in copper, TiN and AuAl₂, and in an earlier test by 38 in VN."}, "notes": ["The spectrum is that of independent particles, without local fields or spin–orbit coupling. The free electrons' damping isn't calculated, but taken as 0.1 eV. The transitions between bands are smeared by 0.1 eV, and their lifetimes, which would smooth peaks and dips, are left out.", "A reflectance is a flat surface's at normal incidence, and the colour is that of its mirror reflection in daylight. They and ε are means over polarisations. The film is free-standing and has that mean ε, and the sunlight is AM1.5G. The sphere is far smaller than the wavelength, and a value for a range is a mean over photon energy.", "The lowest plasmon is taken as the first energy at which ε₁ rises through zero with an ε₂ under 2, or under 5 if that zero is sharp. The strongest peak of energy loss can lie far higher. Over 8 eV ε₁ often grazes zero, so the plasmon can be many eV wide, and another zero could have counted. Its energy hasn't been tested against measurement."], "structure": {"cell": {"a": 10.921}, "sites": [["Ba", "24e", 0.2514, 0, 0], ["Bi", "8c", 0.25, 0.25, 0.25], ["O", "4a", 0, 0, 0], ["N", "4b", 0.5, 0.5, 0.5]], "relaxed_in": "r²SCAN+rVV10", "starting_structure": "a calculated one from the Alexandria database"}, "values": {"unscreened_plasma_energy_of_free_electrons_eV": 2.56, "lowest_plasmon_eV": 9.11, "interband_onset_eV": null, "reflectance_percent": {"450 nm": 33, "550 nm": 32, "633 nm": 28, "650 nm": 27}, "permittivity_at_633_nm": {"ε1": 10, "ε2": 2.6}, "interband_ε2": {"0.5 eV": 8.0, "0.75 eV": 7.2, "1 eV": 5.2, "1.25 eV": 1.7, "1.5 eV": 0.58, "2 eV": 3.1, "3 eV": 9.6, "5 eV": 4.2}, "colour_CIELAB": {"L*": 63, "a*": -2, "b*": -2, "C*": 3}, "sunlight_absorbed_by_an_opaque_piece_percent": 69, "daylight_through_a_10_nm_film_percent": 51, "absorption_of_a_small_sphere_in_water_um2_per_um3": {"400 to 700 nm": 8.6, "700 to 1350 nm": 8.9}, "mean_interband_ε2_from_800_to_2500_nm": 4.4}, "ground_state": {"method": "r²SCAN+rVV10", "program": "dft", "energy_above_hull_meV_per_atom": 18, "magnetic_order": "none"}, "notes_on_the_results": {"notes": ["The mean ε₁ first rises through zero at 1.22 eV, but with an ε₂ of 2.6 that is too damped to count as a plasmon. With such a loss a zero counts only if its width is under a fifth of its energy, and this one's width is 0.36 eV. The lowest zero that is sharp, or has little loss, is the plasmon at 9.11 eV.", "Up to 8 eV, the mean ε₂ of the transitions between bands has local peaks of 12 at 3.4 eV, 5.0 at 5.6 eV and 3.6 at 7.3 eV. It is already over 1 at 0.3 eV, the lowest energy that is looked at, so no onset is given. But it falls under 1 higher up. Counting only energies below 5 eV, it stays there longest from 1.35 eV, and that stretch ends at 1.80 eV. A clear window, in which it stays under 1 just above the plasmon, is looked for only where the plasmon lies under 5 eV.", "Between 0.5 and 5 eV, a small sphere of it in water absorbs with its most prominent peak at 1.16 eV, where its cross-section for each volume is 21 μm² per μm³ and ε is −0.67 + 3.6i. By 5 eV that cross-section has risen further, to 78. The sphere's plasmon needs ε₁ near −3.5 and a small ε₂."]}, "run_times": {"this_property": ["r²SCAN+rVV10 single point with independent-particle optics (10 atoms, 6×6×6 k-mesh, 172 bands, k·p interpolation between the k-points): 53 s on 4 vCPUs (AMD EPYC)."]}}